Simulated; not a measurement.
{"material": "amorphous SiO₂/largely crystalline HfO₂ with an oxide layer of Pm, at 3.6×10¹⁴ cations/cm²", "family": "thinner and thicker dipole layers between amorphous silica and largely crystalline hafnia", "design": {"dopant": "Pm", "codopant": null, "share": 50, "cations": 4}, "added_cations_1e14_per_cm2": {"Pm": 3.63}, "method": "Learned potentials made this structure. NEP89 quenched the two films, and PET-MAD relaxed them, and then, with every mass set to 25 u, melted the middle of the stack at 5000 K, held it at 3200 K for 4.5 ps, cooled it to 1400 K in 9 ps and then to 100 K, and relaxed it. r²SCAN in our DFT code at 500 eV (PAW, Γ point, dipole correction) then relaxed it for up to 12 steps, towards 0.12 eV/Å. Atoms tagged 0 stayed where the potentials put them, and those tagged 2 moved as one body. The undoped stacks' and crystalline oxides' values were calculated beforehand in our DFT code, with the same PAW files. A threshold shift is the vacuum step of a blank, which is the same stack with a layer of HfO₂, less this stack's. The learned potential is poor for open 4f shells, so it melted La in place of Pm, and only the DFT relaxation tells the two apart. There Pm is trivalent, with its 4f electrons held in the core, so their levels are left out of the gap. The blank's layer has as many cations as this one. What HSE06 adds to the blank is taken from a blank with eight. No cell was tested for whether bonds still join the silica to the hafnia.", "check_against_measurements": "At this dose the method failed its check. With La, Al and Y, mean shifts from the blank were 0.165 V off, where predicting no shift gives 0.166, though the three came out in the measured order. From the stack with no layer, which wasn't the check's zero, they were 0.05 V off. The measured values were interpolated or scaled from other doses, and the other elements and quantities are unchecked at this one. No measured shift was compared for Pm.", "limits": "There is no silicon channel, gate metal or fixed charge, and the layer was put at the interface by hand. The potentials have no explicit long-range electrostatics. PET-MAD's energies favour large dipoles more than r²SCAN's do, so it probably exaggerates differences between layers. The slab's free faces can set its gap. The melt's height is fixed by an assumed volume for each oxide, which the added thickness mostly repeats.", "note": "This is one small glass. Its step scatters from glass to glass by 0.6 to 1.2 V, depending on the layer, so only the mean of many is a prediction. A state's shares are as our DFT code divides it among the atoms, and another division would give other shares.", "caution": "Some of these results are doubtful; see the notes after them.", "zero_of_the_shifts": "The blank only adds HfO₂ to HfO₂, which should shift nothing, yet its vacuum step lies 0.21 ± 0.05 V from that of the stack with no layer, for an unknown cause. So the zero of these shifts is unsure by about that much, and those from the blank were mostly more negative than the measured ones.", "threshold_shift_of_all_cells_V": {"mean": -0.421, "standard_error": 0.082, "cells": 128, "mean_from_the_stack_with_no_layer": -0.207}, "r2SCAN": {"vacuum_step_hafnia_less_silica_eV": -2.919, "slab_gap_eV": 2.806, "highest_filled_state_shares": {"O": 0.95, "Si": 0.03, "Hf": 0.01, "Pm": 0.01}, "lowest_empty_state_shares": {"O": 0.38, "Si": 0.0, "Hf": 0.6, "Pm": 0.01}, "threshold_shift_V": 2.594, "largest_force_left_eV_per_angstrom": 0.1, "dopants": {"Pm": {"effective_coordination_number": 5.52, "oxygen_bond_angstrom": 2.392, "share_of_its_oxygens_on_Si": 0.43, "share_of_its_oxygens_on_Hf": 0.67}}, "Si_O_Si_bridges": 42, "oxygens_on_one_Si": 12, "O_O_bonds": 0}, "structure_from_the_learned_potentials": {"cell_angstrom": [10.5, 10.5, 28.0], "elements": "O Si O O O O Si O O O Si O O O Si O O Si O Si O Si O O O Si O Si Si O Si Si O O O O Si O O O O O Si O O O O O Si Si Si Si O O O O O O O O Si O O Si Si Si O O Si O Si O Hf O O O Hf Hf Hf O O O Hf Hf O O O Hf Hf O O Hf O O O O Hf O O Hf Hf Hf O O O O O O Hf O Hf O O O O O Hf O Hf Hf O Hf O Hf O O O O O O Hf O Hf O O O O O Hf Hf O O O O Pm Pm O Pm O O O O Pm O", "tags": "1010111101100101101110101000101111011100001000010010101001000001011011002222222111221221121211111221122211222111212121212121212122112212121112111111111111", "positions_angstrom": [[6.438, 3.608, 18.058], [9.276, 6.598, 8.759], [1.925, 10.299, 10.771], [2.996, 5.014, 5.042], [6.578, 3.053, 10.465], [8.232, 8.605, 11.184], [9.835, 4.393, 14.741], [9.855, 10.477, 11.002], [1.563, 6.036, 6.773], [8.693, 6.26, 10.242], [0.734, 0.63, 11.481], [9.256, 2.443, 7.326], [2.486, 1.594, 8.766], [8.22, 6.788, 12.997], [8.118, 1.306, 7.216], [7.493, 0.774, 11.166], [2.059, 5.925, 13.0], [5.619, 5.34, 8.313], [4.09, 1.193, 10.862], [3.059, 0.476, 9.832], [8.229, 4.562, 14.535], [3.418, 9.474, 7.296], [4.474, 3.668, 11.796], [8.483, 7.932, 8.241], [8.353, 10.015, 13.353], [4.455, 5.193, 5.745], [5.246, 6.572, 5.382], [1.819, 4.564, 6.109], [5.412, 2.382, 17.834], [4.248, 5.209, 7.403], [3.991, 2.146, 12.195], [0.154, 3.313, 10.151], [9.077, 2.844, 10.127], [0.886, 2.119, 10.893], [0.328, 7.123, 8.705], [2.563, 2.461, 12.82], [8.464, 10.121, 11.759], [0.59, 4.717, 10.849], [0.644, 3.569, 8.614], [4.739, 2.2, 7.459], [10.146, 8.079, 6.331], [4.772, 8.794, 6.72], [8.89, 7.197, 11.564], [6.522, 4.073, 7.794], [7.016, 1.912, 6.182], [3.622, 9.763, 8.899], [6.17, 6.789, 7.841], [4.883, 1.526, 13.417], [5.922, 2.996, 6.703], [5.887, 7.631, 6.467], [7.682, 1.967, 10.084], [8.675, 8.676, 6.815], [1.432, 7.527, 17.188], [8.685, 10.321, 6.864], [0.673, 0.544, 13.074], [0.257, 4.085, 6.006], [2.465, 3.141, 6.631], [10.46, 7.008, 11.976], [2.119, 8.528, 7.149], [7.323, 1.287, 8.63], [10.026, 3.853, 7.46], [3.101, 0.407, 6.563], [5.366, 3.873, 5.443], [5.803, 4.265, 11.138], [0.922, 7.451, 7.212], [7.299, 5.619, 13.665], [6.61, 4.932, 12.379], [9.201, 5.213, 7.86], [0.699, 5.563, 12.226], [5.465, 5.309, 9.923], [3.167, 1.871, 7.311], [7.318, 8.254, 5.977], [9.699, 2.375, 21.428], [8.344, 9.379, 22.889], [3.093, 5.875, 22.899], [8.344, 5.874, 22.89], [9.712, 5.874, 21.422], [7.042, 4.122, 22.528], [9.712, 9.376, 21.42], [9.443, 5.933, 19.316], [1.51, 4.189, 17.248], [4.23, 2.529, 19.028], [1.797, 7.625, 22.529], [7.049, 7.626, 22.52], [0.115, 5.65, 15.469], [8.285, 0.639, 20.938], [5.894, 2.377, 22.957], [0.201, 2.627, 17.456], [7.966, 7.649, 18.797], [3.036, 4.117, 20.948], [1.605, 2.397, 19.018], [1.789, 0.627, 22.536], [6.856, 9.338, 19.176], [2.524, 1.85, 15.479], [6.932, 5.959, 18.855], [6.722, 7.916, 17.131], [1.274, 0.414, 14.885], [0.641, 2.375, 22.958], [5.564, 4.123, 21.144], [8.106, 0.417, 18.802], [2.701, 4.241, 18.917], [4.459, 5.875, 21.426], [0.316, 4.123, 21.146], [5.904, 5.88, 22.948], [9.336, 7.537, 17.267], [9.203, 2.274, 19.03], [3.048, 7.627, 20.944], [5.563, 0.629, 21.144], [4.447, 2.376, 21.435], [9.357, 4.263, 17.39], [2.608, 0.571, 18.799], [3.801, 0.305, 17.278], [5.905, 9.374, 22.95], [4.92, 2.571, 16.32], [5.574, 7.627, 21.132], [4.081, 7.882, 17.246], [7.042, 0.628, 22.527], [5.832, 10.031, 15.722], [4.459, 9.377, 21.428], [0.082, 9.234, 17.448], [3.085, 2.378, 22.917], [2.833, 7.621, 18.794], [8.286, 4.116, 20.94], [8.072, 4.331, 18.902], [0.652, 5.879, 22.953], [1.57, 5.903, 19.128], [3.093, 9.378, 22.9], [6.264, 1.027, 18.13], [0.315, 0.63, 21.145], [3.034, 0.639, 20.949], [5.386, 9.439, 17.663], [4.099, 9.383, 19.366], [1.791, 4.122, 22.535], [8.336, 2.377, 22.908], [8.77, 10.316, 17.033], [0.326, 7.626, 21.135], [3.493, 5.707, 15.571], [8.299, 7.627, 20.935], [4.364, 0.855, 15.207], [0.171, 5.921, 17.564], [9.454, 9.357, 19.302], [0.651, 9.372, 22.951], [4.09, 5.762, 19.119], [10.381, 2.955, 15.376], [2.29, 7.502, 14.894], [5.449, 5.892, 16.794], [0.862, 0.689, 17.187], [2.408, 3.933, 14.495], [6.437, 6.433, 14.736], [0.315, 9.189, 15.419], [10.475, 4.459, 13.239], [2.941, 9.867, 14.668], [7.893, 8.802, 15.142], [1.594, 9.348, 18.906]]}, "structure_after_r2SCAN": {"cell_angstrom": [10.5, 10.5, 28.0], "elements": "O Si O O O O Si O O O Si O O O Si O O Si O Si O Si O O O Si O Si Si O Si Si O O O O Si O O O O O Si O O O O O Si Si Si Si O O O O O O O O Si O O Si Si Si O O Si O Si O Hf O O O Hf Hf Hf O O O Hf Hf O O O Hf Hf O O Hf O O O O Hf O O Hf Hf Hf O O O O O O Hf O Hf O O O O O Hf O Hf Hf O Hf O Hf O O O O O O Hf O Hf O O O O O Hf Hf O O O O Pm Pm O Pm O O O O Pm O", "tags": "1010111101100101101110101000101111011100001000010010101001000001011011002222222111221221121211111221122211222111212121212121212122112212121112111111111111", "positions_angstrom": [[6.127, 3.389, 17.876], [9.276, 6.598, 8.759], [1.84, 10.242, 10.679], [2.996, 5.014, 5.042], [6.549, 3.039, 10.422], [8.139, 8.575, 11.211], [9.587, 4.214, 14.641], [9.767, 10.421, 10.974], [1.563, 6.036, 6.773], [8.66, 6.256, 10.239], [0.661, 0.57, 11.398], [9.256, 2.443, 7.326], [2.486, 1.594, 8.766], [8.061, 6.788, 13.035], [8.118, 1.306, 7.216], [7.449, 0.78, 11.194], [1.862, 5.757, 13.153], [5.619, 5.34, 8.313], [3.99, 1.156, 10.889], [3.013, 0.453, 9.814], [7.997, 4.494, 14.511], [3.418, 9.474, 7.296], [4.44, 3.612, 11.762], [8.483, 7.932, 8.241], [8.283, 9.964, 13.374], [4.455, 5.193, 5.745], [5.246, 6.572, 5.382], [1.819, 4.564, 6.109], [5.139, 2.124, 17.709], [4.248, 5.209, 7.403], [3.894, 2.138, 12.193], [0.128, 3.289, 10.136], [9.051, 2.831, 10.132], [0.842, 2.073, 10.866], [0.328, 7.123, 8.705], [2.489, 2.527, 12.819], [8.388, 10.095, 11.777], [0.566, 4.688, 10.849], [0.644, 3.569, 8.614], [4.739, 2.2, 7.459], [10.146, 8.079, 6.331], [4.772, 8.794, 6.72], [8.788, 7.164, 11.59], [6.522, 4.073, 7.794], [7.016, 1.912, 6.182], [3.622, 9.763, 8.899], [6.17, 6.789, 7.841], [4.722, 1.381, 13.388], [5.922, 2.996, 6.703], [5.887, 7.631, 6.467], [7.66, 1.953, 10.086], [8.675, 8.676, 6.815], [1.178, 7.212, 17.103], [8.685, 10.321, 6.864], [0.645, 0.473, 12.993], [0.257, 4.085, 6.006], [2.465, 3.141, 6.631], [10.337, 6.924, 12.059], [2.119, 8.528, 7.149], [7.323, 1.287, 8.63], [10.026, 3.853, 7.46], [3.101, 0.407, 6.563], [5.366, 3.873, 5.443], [5.74, 4.224, 11.084], [0.922, 7.451, 7.212], [7.121, 5.583, 13.629], [6.54, 4.917, 12.305], [9.201, 5.213, 7.86], [0.556, 5.46, 12.262], [5.408, 5.3, 9.91], [3.167, 1.871, 7.311], [7.318, 8.254, 5.977], [9.398, 2.067, 21.284], [8.043, 9.071, 22.744], [2.792, 5.567, 22.754], [8.042, 5.567, 22.746], [9.411, 5.566, 21.277], [6.741, 3.815, 22.383], [9.41, 9.068, 21.275], [9.15, 5.625, 19.192], [1.228, 3.883, 17.129], [3.975, 2.237, 18.918], [1.496, 7.317, 22.384], [6.748, 7.318, 22.375], [-0.063, 5.4, 15.399], [7.984, 0.331, 20.794], [5.593, 2.069, 22.812], [-0.077, 2.334, 17.308], [7.682, 7.374, 18.647], [2.734, 3.81, 20.803], [1.33, 2.104, 18.871], [1.488, 0.319, 22.391], [6.572, 9.07, 19.054], [2.223, 1.554, 15.37], [6.656, 5.683, 18.69], [6.451, 7.668, 17.009], [1.045, 0.069, 14.794], [0.34, 2.067, 22.814], [5.263, 3.815, 20.999], [7.835, 0.125, 18.651], [2.46, 3.948, 18.755], [4.158, 5.568, 21.282], [0.015, 3.815, 21.001], [5.603, 5.572, 22.804], [9.074, 7.228, 17.147], [8.917, 1.972, 18.896], [2.747, 7.32, 20.8], [5.262, 0.321, 20.999], [4.146, 2.069, 21.291], [9.081, 3.97, 17.27], [2.308, 0.27, 18.661], [3.518, 0.02, 17.166], [5.604, 9.066, 22.805], [4.603, 2.285, 16.218], [5.273, 7.319, 20.988], [3.816, 7.606, 17.079], [6.741, 0.32, 22.383], [5.578, 9.793, 15.599], [4.158, 9.069, 21.283], [-0.186, 8.909, 17.308], [2.784, 2.07, 22.772], [2.58, 7.317, 18.656], [7.985, 3.808, 20.795], [7.778, 4.041, 18.754], [0.351, 5.571, 22.808], [1.305, 5.582, 19.023], [2.792, 9.07, 22.756], [6.012, 0.783, 18.012], [0.014, 0.322, 21.0], [2.733, 0.331, 20.805], [5.114, 9.172, 17.529], [3.82, 9.062, 19.226], [1.49, 3.814, 22.39], [8.035, 2.069, 22.763], [8.466, 9.977, 16.876], [0.025, 7.318, 20.991], [3.242, 5.348, 15.66], [7.998, 7.32, 20.79], [4.092, 0.623, 15.08], [-0.096, 5.619, 17.47], [9.174, 9.065, 19.161], [0.35, 9.065, 22.807], [3.832, 5.49, 18.988], [10.116, 2.764, 15.246], [2.111, 7.234, 14.94], [5.211, 5.691, 16.684], [0.548, 0.38, 17.055], [2.046, 3.72, 14.58], [6.181, 6.353, 14.669], [0.122, 8.818, 15.308], [10.224, 4.316, 13.145], [2.722, 9.545, 14.598], [7.55, 8.674, 15.023], [1.314, 9.042, 18.773]]}, "notes_on_the_results": {"known_limit": "Where our DFT code holds a lanthanide's 4f shell in the core, it uses pslibrary's PAW files with an added f projector. That projector was set by agreement with VASP, so a repeat in VASP isn't wholly independent. "}, "run_times": ["melt and quench of 2 cells with the learned potential PET-MAD, 64 runs (154 atoms): 2,827 to 5,290 s each on 4 vCPUs (AMD EPYC).", "r²SCAN relaxation in our DFT code, 128 runs (154 atoms): 116 to 854 s each on 16 vCPUs (AMD EPYC, Intel Xeon).", "HSE06 single point in our DFT code, 4 runs (154 atoms): 492 to 603 s each on 16 vCPUs (AMD EPYC)."]}